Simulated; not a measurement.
{"formula": "HoZrSb", "space_group": "I4/mmm", "property": "surface energy and work function", "of": {"face": "(1 0 3)", "termination": "half a plane of Zr, with Sb at 0.33 Å beneath it as cut"}, "method": {"name": "r²SCAN+rVV10 on a slab", "program": "our DFT code", "known_error": "In our r²SCAN tests on four faces of Fe and Ni, work functions were 0.25 to 1.0 eV too low, and Fe's mean surface energy matched measurement; other magnets' are untested."}, "notes": ["Those differ slightly, which adds to the error of any difference between the runs, and can by itself fail a check.", "The slab was started in the crystal's magnetic order, and no other was tried at the face.", "The surface stress is rough: in our test on one face of a metal, it went from 0.8 to 1.9 N/m with the mesh and the thickness.", "The cut leaves half of one plane on each side, and a face that ends in a whole plane can have very different values.", "The slab is bare and stoichiometric. A learned potential (PET-OMat) chose its cut and starting positions, from which r²SCAN+rVV10 relaxed it. A reconstruction may have been missed, and no other thickness was tried.", "The values leave out spin–orbit coupling.", "The remaining notes are on the crystal's structure and ground state.", "Ho is calculated as trivalent, with its 4f electrons held in the core, so their moment and levels are left out. Its PAW file is pslibrary's, regenerated with an added f projector that was set by agreement with VASP.", "The ground state's values with spin–orbit coupling are our DFT code's without it, plus the changes that VASP finds in r²SCAN, since our DFT code can't add it with our PAW files that hold 4f electrons in the core."], "caution": "The crystal's structure or ground state is in some doubt; see the notes after the results.", "structure": {"cell": {"a": 4.24, "c": 16.494}, "sites": [["Ho", "4e", 0, 0, 0.1766], ["Zr", "4c", 0, 0.5, 0], ["Sb", "4e", 0, 0, 0.366]], "relaxed_in": "r²SCAN+rVV10", "starting_structure": "a calculated one from the Materials Project", "slab": {"atoms": 48, "thickness_A": 13.4, "surface_cell": {"a": 4.24, "b": 20.83, "gamma": 90.0}}}, "values": {"surface_energy_J_per_m2": 1.62, "work_function_eV": 3.82, "tensile_surface_stress_averaged_over_directions_N_per_m": 1.1, "outer_atoms_move_out_from_slab_middle_A": {"Zr": -0.21}}, "ground_state": {"method": "r²SCAN+rVV10", "program": "our DFT code", "energy_above_hull_meV_per_atom": 0, "magnetic_order_without_4f_moments": "ferromagnetic", "kind_of_order_is_decided_in_this_method": false}, "notes_on_the_results": {"notes": ["The cut breaks 13.6 Ho–Sb (3.08 to 3.12 Å), 9.1 Ho–Zr (3.60 Å), 4.5 Ho–Ho (3.85 Å), 4.5 Zr–Sb (3.06 Å) and 4.5 Zr–Zr (3.00 Å) bonds per nm², for the two new faces together.", "Another cut of this face gives 1.62 J/m², as the mean of its two sides.", "The remaining notes are on the crystal's structure and ground state.", "The magnetic order is undecided, since the lowest states are too close to rank with confidence. DFT often gives a metal weak moments, outside its 4f shells, that the real one lacks, so this one's may not be real. In the real crystal, ordered 4f spins can induce such weak moments, and set their order."]}, "run_times": {"this_property": ["The learned potential PET-OMat, first guess at the structure, which DFT may not use (6 atoms): 12 s on 4 vCPUs (AMD EPYC).", "The learned potential PET-OMat, screening and relaxations of candidate slabs, 3 runs (at most 96 atoms): from 37 s (1 face) to 2.4 min (12 faces) on 16 vCPUs (AMD EPYC), summing to 3.6 min.", "Our DFT code, r²SCAN+rVV10 relaxation in a fixed cell (12 atoms, 81 k-points, spin-polarised, cell with vacuum, 4 steps): 62 s on 4 vCPUs (Intel Xeon 6975P-C).", "Our DFT code, r²SCAN+rVV10 relaxation in a fixed cell (12 atoms, 81 k-points, spin-polarised, cell with vacuum, 4 steps): 5 s on one H100 GPU.", "Our DFT code, r²SCAN+rVV10 single point, 4 runs: from 41 s (12 atoms, 169 k-points, cell with vacuum) to 3.9 min (6 atoms, 1,352 k-points, spin-polarised) on 4 vCPUs, summing to 7.5 min.", "Our DFT code, r²SCAN+rVV10 relaxation in a fixed cell, 3 runs (spin-polarised, cell with vacuum): from 18 min (18 atoms, 45 k-points, 4 steps) to 39 min (24 atoms, 36 k-points, 5 steps) on 16 vCPUs (AMD EPYC), summing to 90 min.", "Our DFT code, r²SCAN+rVV10 relaxation in a fixed cell (36 atoms, 27 k-points, spin-polarised, cell with vacuum, 9 steps): 97 min on 32 vCPUs (AMD EPYC).", "Our DFT code, r²SCAN+rVV10 single point, 13 runs (spin-polarised): from 2.1 min (6 atoms, 1,560 k-points) to 13 min (36 atoms, 52 k-points, cell with vacuum) on 16 vCPUs, summing to 68 min.", "Our DFT code, r²SCAN+rVV10 relaxation in a fixed cell, with its SCF unconverged (36 atoms, 27 k-points, spin-polarised, cell with vacuum): 20 min on 16 vCPUs (AMD EPYC).", "Our DFT code, r²SCAN+rVV10 relaxation in a fixed cell (48 atoms, 18 k-points, spin-polarised, cell with vacuum, 6 steps): 4.5 min on 16 vCPUs (AMD EPYC).", "Together these used 102 vCPU-hours and 5 s of an H100.", "These runs were for 6 cuts of its faces together."]}}